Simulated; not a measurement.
{"material": "amorphous SiO₂/largely crystalline HfO₂ with an oxide layer of 50% Al and 50% P", "family": "dipole layers between amorphous silica and largely crystalline hafnia", "design": {"dopant": "P", "codopant": "Al", "share": 50}, "added_cations_1e14_per_cm2": {"Al": 3.63, "P": 3.63}, "method": "Learned potentials made this structure. NEP89 quenched the two films, and PET-MAD relaxed them, and then, with every mass set to 25 u, melted the middle of the stack at 5000 K, held it at 3200 K for 4.5 ps, cooled it to 1400 K in 9 ps and then to 100 K, and relaxed it. r²SCAN at 500 eV (PAW, Γ point, dipole correction) then relaxed it for up to 12 steps, towards 0.12 eV/Å. Atoms tagged 0 stayed where the potentials put them, and those tagged 2 moved as one body. The undoped stacks' and crystalline oxides' values were calculated beforehand in the DFT code, with the same PAW files. A threshold shift is the vacuum step of a blank, which is the same stack with a layer of HfO₂, less this stack's. In trials with P alone, no chain of bonds joined the silica to the hafnia in 3 of 16 cells. The shift of such a cell is that of two separate faces with the oxide between them, and not of a bonded gate stack.", "check_against_measurements": "This method missed its check: for six elements, differences between mean shifts were 0.32 V off, where 0.25 was allowed and predicting no change gives 0.44. That supports a large change's direction, and not its size. The other quantities are unchecked. Measured with Al alone, in other stacks: +40 mV for each 10¹⁴/cm² (Suarez-Segovia et al., IEEE Electron Device Letters), and +0.12 V for 0.56 nm of its oxide (Zheng et al., IEEE Transactions on Electron Devices, 2022). No measured shift was compared for P.", "limits": "There is no silicon channel, gate metal or fixed charge, and the layer was put at the interface by hand. The potentials have no explicit long-range electrostatics. PET-MAD's energies favour large dipoles more than r²SCAN's do, so it probably exaggerates differences between layers. The slab's free faces can set its gap. The melt's height is fixed by an assumed volume for each oxide, which the added thickness mostly repeats.", "note": "This is one small glass. Its step scatters from glass to glass by 0.6 to 1.2 V, depending on the layer, so only the mean of many is a prediction. A state's shares are as the DFT code divides it among the atoms, and another division would give other shares.", "zero_of_the_shifts": "The blank only adds HfO₂ to HfO₂, which should shift nothing, yet its vacuum step lies 0.26 ± 0.05 V from that of the stack with no layer, for an unknown cause. So the zero of these shifts is unsure by about that much, and those from the blank were mostly more negative than the measured ones. This layer's mean shift is negative from the blank and positive from the stack with no layer, so the calculation doesn't show which way it moves a threshold.", "threshold_shift_of_all_cells_V": {"mean": -0.025, "standard_error": 0.11, "cells": 124, "mean_from_the_stack_with_no_layer": 0.246}, "left_out_of_the_mean_because": "the gap was under 0.2 eV", "r2SCAN": {"vacuum_step_hafnia_less_silica_eV": -4.343, "slab_gap_eV": 0.06, "highest_filled_state_shares": {"O": 0.94, "Si": 0.06, "Hf": 0.0, "P": 0.0, "Al": 0.0}, "lowest_empty_state_shares": {"O": 0.4, "Si": 0.0, "Hf": 0.6, "P": 0.0, "Al": 0.0}, "threshold_shift_V": 2.75, "largest_force_left_eV_per_angstrom": 0.074, "dopants": {"Al": {"effective_coordination_number": 4.05, "oxygen_bond_angstrom": 1.782, "share_of_its_oxygens_on_Si": 0.07, "share_of_its_oxygens_on_Hf": 0.5}, "P": {"effective_coordination_number": 3.96, "oxygen_bond_angstrom": 1.536, "share_of_its_oxygens_on_Si": 0.25, "share_of_its_oxygens_on_Hf": 0.44}}, "Si_O_Si_bridges": 44, "oxygens_on_one_Si": 8, "O_O_bonds": 0}, "structure_from_the_learned_potentials": {"cell_angstrom": [10.5, 10.5, 29.0], "elements": "O O O Si O O Si O O Si Si Si O O Si Si O Si O Si O Si Si Si O O Si O Si O O O Si Si O O Si O O Si O O Si O O O O O O O O O O Si O Si Si O O Si O O O O O O O O Si O O O O O O O Hf Hf Hf Hf Hf Hf O Hf O Hf O O O O Hf O Hf O O O Hf O O Hf O O O O O O Hf Hf O O O O Hf Hf O O O O O O O O O O Hf O O O O O Hf Hf Hf Hf O Hf O Hf O O O O O Hf P O O Al P O O Al O O O O O O P O O O O O P O Al Al", "tags": "100100001000001110111101111100100010100001000010111100110001100001110101211222212111111212221122221122111111212121212111212221212211222212121221111111111111111111111111", "positions_angstrom": [[1.076, 0.529, 12.712], [1.394, 6.51, 7.265], [8.62, 4.161, 5.008], [0.55, 6.434, 10.827], [8.257, 10.079, 8.548], [5.277, 7.773, 5.48], [3.845, 8.242, 6.048], [9.301, 0.424, 6.446], [5.205, 8.293, 9.99], [4.896, 7.31, 8.758], [1.675, 0.043, 8.633], [8.517, 4.153, 8.136], [9.757, 8.275, 7.179], [2.667, 0.768, 7.596], [8.559, 10.234, 10.161], [7.143, 2.241, 10.972], [5.736, 2.091, 11.771], [6.628, 7.547, 6.333], [4.243, 5.944, 9.414], [2.343, 0.189, 11.775], [4.023, 2.098, 9.7], [6.531, 8.287, 10.945], [4.367, 3.67, 6.05], [2.613, 7.726, 12.54], [9.91, 9.567, 10.599], [9.692, 5.804, 11.442], [8.162, 5.782, 10.875], [1.14, 7.436, 11.967], [2.022, 5.938, 5.883], [6.277, 7.185, 7.9], [7.175, 9.734, 10.899], [3.202, 4.806, 5.916], [3.911, 0.792, 6.586], [8.727, 9.536, 7.097], [6.505, 2.646, 9.466], [3.847, 7.892, 7.651], [0.577, 1.22, 14.063], [3.892, 2.138, 5.628], [4.679, 3.568, 7.64], [0.535, 7.675, 7.986], [0.061, 2.708, 6.177], [7.104, 5.379, 12.045], [7.195, 4.681, 5.678], [7.486, 8.92, 6.266], [1.434, 8.998, 8.229], [0.747, 5.16, 5.166], [10.354, 0.225, 15.03], [3.81, 9.864, 5.805], [0.118, 7.06, 9.412], [8.375, 1.309, 10.594], [6.122, 7.924, 12.46], [3.288, 1.48, 12.1], [7.202, 4.192, 7.216], [10.064, 4.243, 5.827], [7.624, 7.219, 10.363], [3.404, 5.478, 10.744], [5.148, 2.332, 8.568], [7.341, 6.294, 5.617], [0.371, 0.977, 8.432], [4.235, 2.465, 11.262], [2.14, 0.097, 10.182], [2.702, 7.331, 5.293], [9.688, 4.899, 7.279], [8.979, 2.593, 8.252], [5.714, 4.137, 5.2], [1.79, 5.384, 10.523], [3.945, 4.073, 11.364], [8.231, 4.767, 9.598], [9.943, 1.676, 7.301], [3.64, 6.677, 11.833], [5.21, 1.019, 7.582], [2.975, 9.279, 12.327], [9.98, 0.874, 23.992], [1.149, 10.162, 18.453], [9.935, 4.548, 20.287], [1.231, 3.268, 21.976], [2.984, 4.685, 22.458], [1.231, 2.022, 23.564], [8.237, 7.267, 23.567], [9.753, 5.703, 18.379], [6.483, 4.686, 22.457], [8.29, 3.18, 19.848], [6.452, 2.38, 17.019], [8.323, 8.34, 19.84], [2.688, 7.418, 19.365], [3.115, 0.584, 18.529], [6.48, 9.167, 20.275], [8.242, 8.516, 21.985], [7.142, 7.604, 16.824], [1.233, 5.795, 22.177], [9.984, 9.931, 22.47], [1.234, 8.517, 21.984], [1.277, 3.406, 19.777], [10.253, 7.372, 19.435], [9.987, 8.563, 23.947], [2.982, 8.565, 23.94], [8.232, 2.02, 23.562], [2.98, 3.317, 23.932], [3.257, 6.275, 16.347], [6.253, 6.355, 13.559], [9.981, 3.316, 23.938], [4.732, 0.547, 22.173], [9.898, 9.741, 20.364], [4.71, 9.653, 18.241], [6.953, 10.421, 16.094], [5.063, 6.727, 18.737], [4.632, 8.433, 19.774], [3.145, 5.779, 18.288], [4.734, 5.799, 22.169], [1.217, 4.972, 18.343], [6.48, 3.316, 23.928], [3.011, 4.608, 20.299], [2.98, 9.933, 22.466], [6.492, 0.371, 17.844], [2.987, 6.122, 23.986], [6.469, 4.01, 20.249], [8.234, 0.543, 22.178], [10.254, 2.099, 19.639], [2.741, 2.034, 19.975], [4.942, 1.512, 18.9], [2.982, 0.877, 23.988], [7.861, 6.474, 19.052], [1.23, 0.545, 22.179], [4.73, 3.273, 21.974], [6.482, 9.934, 22.466], [7.807, 1.384, 19.257], [6.484, 6.123, 23.985], [3.841, 3.027, 15.816], [8.238, 3.267, 21.976], [8.235, 5.796, 22.174], [9.712, 0.55, 18.501], [4.592, 3.161, 19.902], [4.731, 2.022, 23.558], [4.735, 7.269, 23.564], [9.983, 6.121, 23.99], [9.984, 4.682, 22.462], [8.139, 3.374, 14.838], [1.234, 7.268, 23.568], [4.294, 4.123, 18.167], [6.485, 8.565, 23.938], [3.034, 9.762, 20.307], [4.733, 8.521, 21.982], [6.48, 0.876, 23.986], [1.198, 8.707, 19.871], [2.736, 2.014, 16.13], [2.684, 7.289, 14.153], [3.337, 0.635, 16.455], [8.067, 2.942, 16.567], [3.872, 6.648, 14.96], [10.096, 2.485, 13.593], [9.422, 6.587, 16.628], [6.52, 6.289, 17.8], [8.922, 8.761, 15.477], [2.019, 2.31, 17.498], [8.29, 9.595, 18.321], [6.312, 4.984, 16.693], [9.018, 1.414, 16.825], [8.07, 1.033, 13.935], [8.53, 2.451, 13.643], [5.052, 7.585, 15.014], [1.8, 2.01, 14.906], [7.907, 6.634, 14.642], [8.706, 3.949, 17.945], [4.458, 5.413, 14.23], [8.332, 7.442, 15.871], [7.974, 2.987, 12.314], [8.596, 0.04, 15.376], [5.246, 3.625, 16.729]]}, "structure_after_r2SCAN": {"cell_angstrom": [10.5, 10.5, 29.0], "elements": "O O O Si O O Si O O Si Si Si O O Si Si O Si O Si O Si Si Si O O Si O Si O O O Si Si O O Si O O Si O O Si O O O O O O O O O O Si O Si Si O O Si O O O O O O O O Si O O O O O O O Hf Hf Hf Hf Hf Hf O Hf O Hf O O O O Hf O Hf O O O Hf O O Hf O O O O O O Hf Hf O O O O Hf Hf O O O O O O O O O O Hf O O O O O Hf Hf Hf Hf O Hf O Hf O O O O O Hf P O O Al P O O Al O O O O O O P O O O O O P O Al Al", "tags": "100100001000001110111101111100100010100001000010111100110001100001110101211222212111111212221122221122111111212121212111212221212211222212121221111111111111111111111111", "positions_angstrom": [[1.057, 0.467, 12.62], [1.394, 6.51, 7.265], [8.62, 4.161, 5.008], [0.523, 6.431, 10.797], [8.257, 10.079, 8.548], [5.277, 7.773, 5.48], [3.845, 8.242, 6.048], [9.301, 0.424, 6.446], [5.2, 8.314, 9.976], [4.896, 7.31, 8.758], [1.675, 0.043, 8.633], [8.517, 4.153, 8.136], [9.757, 8.275, 7.179], [2.667, 0.768, 7.596], [8.62, 10.226, 10.149], [7.14, 2.224, 10.879], [5.751, 2.062, 11.73], [6.628, 7.547, 6.333], [4.243, 5.95, 9.432], [2.375, 0.19, 11.732], [4.025, 2.119, 9.706], [6.541, 8.35, 10.902], [4.367, 3.67, 6.05], [2.596, 7.756, 12.459], [9.942, 9.576, 10.607], [9.666, 5.822, 11.456], [8.149, 5.821, 10.833], [1.144, 7.488, 11.863], [2.022, 5.938, 5.883], [6.277, 7.185, 7.9], [7.189, 9.784, 10.888], [3.202, 4.806, 5.916], [3.911, 0.792, 6.586], [8.727, 9.536, 7.097], [6.513, 2.664, 9.421], [3.847, 7.892, 7.651], [0.454, 1.203, 13.876], [3.892, 2.138, 5.628], [4.679, 3.568, 7.64], [0.535, 7.675, 7.986], [0.061, 2.708, 6.177], [7.002, 5.425, 11.941], [7.195, 4.681, 5.678], [7.486, 8.92, 6.266], [1.434, 8.998, 8.229], [0.747, 5.16, 5.166], [10.178, 0.273, 14.878], [3.81, 9.864, 5.805], [0.088, 7.008, 9.38], [8.4, 1.315, 10.586], [6.093, 8.0, 12.424], [3.28, 1.498, 12.113], [7.202, 4.192, 7.216], [10.064, 4.243, 5.827], [7.637, 7.273, 10.351], [3.4, 5.468, 10.742], [5.148, 2.332, 8.568], [7.341, 6.294, 5.617], [0.371, 0.977, 8.432], [4.244, 2.467, 11.26], [2.211, 0.094, 10.156], [2.702, 7.331, 5.293], [9.688, 4.899, 7.279], [8.979, 2.593, 8.252], [5.714, 4.137, 5.2], [1.786, 5.382, 10.557], [3.961, 4.08, 11.392], [8.228, 4.79, 9.588], [9.943, 1.676, 7.301], [3.671, 6.671, 11.856], [5.21, 1.019, 7.582], [3.024, 9.294, 12.304], [9.803, 0.875, 23.712], [0.988, 10.172, 18.173], [9.768, 4.555, 20.033], [1.054, 3.268, 21.696], [2.806, 4.685, 22.178], [1.054, 2.023, 23.284], [8.06, 7.267, 23.288], [9.6, 5.732, 18.105], [6.306, 4.686, 22.177], [8.121, 3.197, 19.566], [6.273, 2.423, 16.72], [8.158, 8.372, 19.549], [2.532, 7.439, 19.176], [2.956, 0.601, 18.266], [6.318, 9.189, 20.015], [8.065, 8.517, 21.705], [7.015, 7.656, 16.62], [1.056, 5.796, 21.897], [9.807, 9.932, 22.19], [1.057, 8.517, 21.704], [1.103, 3.397, 19.487], [10.093, 7.406, 19.157], [9.81, 8.564, 23.667], [2.805, 8.566, 23.66], [8.055, 2.02, 23.282], [2.803, 3.318, 23.653], [3.063, 6.321, 16.242], [6.053, 6.357, 13.362], [9.804, 3.316, 23.658], [4.554, 0.547, 21.894], [9.728, 9.765, 20.092], [4.554, 9.668, 17.965], [6.776, 10.418, 15.785], [4.919, 6.745, 18.518], [4.47, 8.463, 19.488], [2.978, 5.786, 18.123], [4.557, 5.8, 21.889], [1.047, 4.979, 18.106], [6.303, 3.317, 23.648], [2.845, 4.61, 20.041], [2.803, 9.934, 22.187], [6.339, 0.418, 17.513], [2.81, 6.123, 23.706], [6.299, 4.027, 19.989], [8.057, 0.544, 21.898], [10.086, 2.113, 19.335], [2.588, 2.048, 19.724], [4.787, 1.52, 18.636], [2.805, 0.877, 23.709], [7.709, 6.489, 18.817], [1.053, 0.545, 21.899], [4.552, 3.273, 21.694], [6.305, 9.934, 22.186], [7.64, 1.406, 18.998], [6.307, 6.123, 23.705], [3.687, 3.058, 15.572], [8.061, 3.268, 21.696], [8.058, 5.796, 21.894], [9.548, 0.57, 18.183], [4.434, 3.165, 19.613], [4.554, 2.023, 23.278], [4.558, 7.27, 23.284], [9.806, 6.122, 23.71], [9.807, 4.683, 22.182], [8.11, 3.465, 14.626], [1.057, 7.268, 23.289], [4.158, 4.15, 17.903], [6.308, 8.565, 23.658], [2.865, 9.793, 20.038], [4.556, 8.522, 21.702], [6.303, 0.877, 23.707], [1.028, 8.735, 19.589], [2.604, 2.042, 15.894], [2.545, 7.312, 14.07], [3.22, 0.667, 16.206], [7.893, 3.009, 16.307], [3.721, 6.669, 14.866], [10.026, 2.482, 13.366], [9.278, 6.648, 16.394], [6.368, 6.33, 17.556], [8.732, 8.766, 15.156], [1.891, 2.324, 17.276], [8.132, 9.622, 18.034], [6.204, 5.012, 16.468], [8.776, 1.455, 16.596], [7.929, 1.145, 13.702], [8.47, 2.538, 13.428], [4.896, 7.6, 14.947], [1.635, 2.041, 14.724], [7.718, 6.583, 14.461], [8.539, 3.985, 17.695], [4.286, 5.395, 14.208], [8.162, 7.461, 15.616], [7.945, 3.126, 12.126], [8.404, 0.034, 15.037], [5.087, 3.7, 16.43]]}, "run_times": ["melt and quench of 2 cells with the learned potential PET-MAD, 64 runs (168 atoms): 2,604 to 7,128 s each on 4 vCPUs (AMD EPYC, Intel Xeon).", "r²SCAN relaxation, 127 runs (168 atoms): 114 to 1,436 s each on 16 vCPUs (AMD EPYC, Intel Xeon).", "HSE06 single point, 4 runs (168 atoms): 409 to 771 s each on 16 vCPUs (AMD EPYC, Intel Xeon)."]}